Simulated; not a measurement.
{"formula": "Cs3IrF7", "space_group": "P4/mbm", "property": "electric field gradients and quadrupole couplings", "method": {"name": "r²SCAN", "program": "dft", "known_error": "These runs use the DFT code's usual PAW data, as the ground state did."}, "notes": ["The gradients are for atoms at rest. Vzz is the tensor's principal value of largest size. A coupling is the size of eQVzz/h, for the isotope's tabulated quadrupole moment Q (Stone, IAEA, INDC(NDS)-0833, 2021). A site's number counts its element's sites in the structure's order.", "Spin–orbit coupling is left out, which can move the gradients at and beside Ir. In our tests it moved some heavy elements' by next to nothing, and Bi's in Bi₂Se₃ by over half.", "The gradients are those of the magnetic state, whose order, uneven filling of the orbitals or slight distortion can give a site a gradient or an asymmetry that the structure's symmetry forbids. Where it makes a site's atoms differ, the largest is given. An NQR line leaves out the hyperfine field of that order, which would split it.", "The gradient at Ir depends on how its open d shell is filled, which spin–orbit coupling, left out here, can change. In our tests on four salts of Fe with nearly degenerate d orbitals, the splittings were mostly 1.6 to 3 times too large.", "The remaining notes are on the crystal's structure and ground state.", "The magnetic orders were compared without spin–orbit coupling, which is strong on Ir, and can change which is lowest.", "r²SCAN can choose the wrong magnetic order, or give one to a crystal that really has none."], "caution": "The crystal's structure or ground state is in some doubt; see the notes after the results.", "values": {"sites": {"Cs1": {"Vzz_1e21_V_per_m2": -3.45, "asymmetry": 0.0, "isotope": "133Cs", "quadrupole_coupling_size_MHz": 0.286, "highest_NQR_line_MHz": 0.061}, "Cs2": {"Vzz_1e21_V_per_m2": -2.19, "asymmetry": 0.16, "isotope": "133Cs", "quadrupole_coupling_size_MHz": 0.181, "highest_NQR_line_MHz": 0.039}, "Ir": {"Vzz_1e21_V_per_m2": -45.2, "asymmetry": 0.06, "Vzz_axis": "along c", "isotope": "191Ir", "quadrupole_coupling_size_MHz": 892, "highest_NQR_line_MHz": 446}, "F1": {"Vzz_1e21_V_per_m2": 0.61, "asymmetry": 0.0}, "F2": {"Vzz_1e21_V_per_m2": 15.2, "asymmetry": 0.48}, "F3": {"Vzz_1e21_V_per_m2": 16.8, "asymmetry": 0.24}}}, "structure": {"cell": {"a": 8.437, "c": 6.347}, "sites": [["Cs", "2a", 0, 0, 0], ["Cs", "4h", 0.1875, 0.6875, 0.5], ["Ir", "2d", 0, 0.5, 0], ["F", "2b", 0, 0, 0.5], ["F", "4g", 0.1615, 0.6615, 0], ["F", "8k", 0.3849, 0.8849, 0.2193]], "relaxed_in": "r²SCAN", "starting_structure": "a calculated one from the Alexandria database"}, "ground_state": {"method": "r²SCAN", "program": "dft", "energy_above_hull_meV_per_atom": 1, "magnetic_order": "ferromagnetic", "kind_of_order_is_decided_in_this_method": false}, "notes_on_the_results": {"notes": ["By Löwdin's projections in the DFT code, Ir's d orbitals hold 6.74 electrons, and dxy + dx²−y² − (dxz + dyz)/2 − dz² is −0.58, with z along the axis of Vzz. These counts move charge from anions to cations, so they compare only between sites with like neighbours, and to about 0.03 electron. A positive imbalance makes Vzz more positive, but uneven p orbitals, which aren't counted, often outweigh it.", "The gradient at Ir is less sure than the known error says.", "The remaining notes are on the crystal's structure and ground state.", "The magnetic order is undecided, since the lowest states are too close to rank with confidence.", "Without a U, the gap in r²SCAN of a compound with moments on an open d shell can be several times too narrow.", "We don't give the band gap with spin–orbit coupling, which is in doubt."]}, "run_times": {"this_property": ["r²SCAN single point with electric field gradients (22 atoms, 96 k-points, spin-polarised): 64 s on 4 vCPUs (Intel Xeon).", "r²SCAN single point (22 atoms, 96 k-points, spin-polarised): 25 s on 16 vCPUs (AMD EPYC).", "Together these used 11 vCPU-minutes."]}}